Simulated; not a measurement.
{"series": "on Ru(0001), with a quarter layer of O in hcp hollows (2×2): HY dissociates at a bond to H", "what_changes": "the molecule HY", "about": "These values are gathered from the members' own records, and the series may have further members that aren't given here. A pair of members is compared in the methods that have both. The methods disagree on it if two put it in opposite orders, each by more than any stated margin, and it's otherwise too close to tell if one is within that margin. Signs are counted likewise. A percentage is null where the mean size is within the margin. Agreement between methods doesn't show that they're right.", "quantities": [{"quantity": "the barrier from the lowest earlier minimum on the surface to the saddle, in eV", "methods_and_checks": ["Plane-wave PAW DFT on slabs in the DFT code, with no zero-point terms. A learned potential proposed the structures, r²SCAN+rVV10 converged them, and any other method is a single point on those. This sort of step missed our check against measurements. Against 10 barriers from the gas to the dissociation of H₂, CH₄ and NH₃ on elemental metals, derived from experiments, r²SCAN+rVV10 was off by 0.34 eV on average (55% of their mean size), and too low in 9. Of 24 differences over 0.3 eV between those cases, r²SCAN+rVV10 had the right sign in 24, and was off by 0.26 eV (35%) on average. Most of the references are for a rigid face, where ours relaxes. That of H₂ on Ru is on the way in from the gas, where ours is a later saddle. No precursor was checked. RPBE has no dispersion term, so can put a state that dispersion binds, as it does a large adsorbed molecule, far too high. The methods' agreement is therefore also counted without it."], "members": [{"member": "H₂", "r²SCAN+rVV10": 0.09, "rev-vdW-DF2": 0.1, "RPBE": 0.12}, {"member": "H₂O", "r²SCAN+rVV10": 0.78, "rev-vdW-DF2": 0.72, "RPBE": 0.78}, {"member": "H₂S", "r²SCAN+rVV10": 0.44, "rev-vdW-DF2": 0.43, "RPBE": 0.44}, {"member": "MeOH", "r²SCAN+rVV10": 0.74, "rev-vdW-DF2": 0.68, "RPBE": 0.74}, {"member": "NH₃", "r²SCAN+rVV10": 1.54, "rev-vdW-DF2": 1.5, "RPBE": 1.55}, {"member": "N₂H₄", "r²SCAN+rVV10": 0.52, "rev-vdW-DF2": 0.43, "RPBE": 0.61}], "agreement": {"margin": 0.03, "all methods but RPBE": {"on_each_member's_sign": {"agree": 6, "disagree": 0}, "on_each_pair's_order": {"agree": 14, "disagree": 0, "too_close_to_tell": 1}}, "all methods": {"on_each_member's_sign": {"agree": 6, "disagree": 0}, "on_each_pair's_order": {"agree": 14, "disagree": 0, "too_close_to_tell": 1}}, "rev-vdW-DF2 against r²SCAN+rVV10": {"on_each_member's_sign": {"agree": 6, "disagree": 0}, "on_each_pair's_order": {"agree": 14, "disagree": 0, "too_close_to_tell": 1}, "mean_difference": -0.0417, "mean_absolute_difference_as_percent_of_the_mean_size": 6.6, "mean_absolute_difference_in_changes_between_members_as_percent_of_their_mean_size": 7.9}, "RPBE against r²SCAN+rVV10": {"on_each_member's_sign": {"agree": 6, "disagree": 0}, "on_each_pair's_order": {"agree": 15, "disagree": 0}, "mean_difference": 0.0217, "mean_absolute_difference_as_percent_of_the_mean_size": 3.2, "mean_absolute_difference_in_changes_between_members_as_percent_of_their_mean_size": 6.5}}}, {"quantity": "the largest rise on the whole way from the reactants to the products, any desorption included, in eV", "methods_and_checks": ["Plane-wave PAW DFT on slabs in the DFT code, with no zero-point terms. A learned potential proposed the structures, r²SCAN+rVV10 converged them, and any other method is a single point on those. This sort of step missed our check against measurements. Against 10 barriers from the gas to the dissociation of H₂, CH₄ and NH₃ on elemental metals, derived from experiments, r²SCAN+rVV10 was off by 0.34 eV on average (55% of their mean size), and too low in 9. Of 24 differences over 0.3 eV between those cases, r²SCAN+rVV10 had the right sign in 24, and was off by 0.26 eV (35%) on average. Most of the references are for a rigid face, where ours relaxes. That of H₂ on Ru is on the way in from the gas, where ours is a later saddle. No precursor was checked. RPBE has no dispersion term, so can put a state that dispersion binds, as it does a large adsorbed molecule, far too high. The methods' agreement is therefore also counted without it."], "members": [{"member": "H₂", "r²SCAN+rVV10": 0.09, "rev-vdW-DF2": 0.1, "RPBE": 0.12}, {"member": "H₂O", "r²SCAN+rVV10": 0.78, "rev-vdW-DF2": 0.72, "RPBE": 0.78}, {"member": "H₂S", "r²SCAN+rVV10": 0.44, "rev-vdW-DF2": 0.43, "RPBE": 0.44}, {"member": "MeOH", "r²SCAN+rVV10": 0.74, "rev-vdW-DF2": 0.68, "RPBE": 0.74}, {"member": "NH₃", "r²SCAN+rVV10": 1.54, "rev-vdW-DF2": 1.5, "RPBE": 1.55}, {"member": "N₂H₄", "r²SCAN+rVV10": 0.52, "rev-vdW-DF2": 0.43, "RPBE": 0.61}], "agreement": {"margin": 0.03, "all methods but RPBE": {"on_each_member's_sign": {"agree": 6, "disagree": 0}, "on_each_pair's_order": {"agree": 14, "disagree": 0, "too_close_to_tell": 1}}, "all methods": {"on_each_member's_sign": {"agree": 6, "disagree": 0}, "on_each_pair's_order": {"agree": 14, "disagree": 0, "too_close_to_tell": 1}}, "rev-vdW-DF2 against r²SCAN+rVV10": {"on_each_member's_sign": {"agree": 6, "disagree": 0}, "on_each_pair's_order": {"agree": 14, "disagree": 0, "too_close_to_tell": 1}, "mean_difference": -0.0417, "mean_absolute_difference_as_percent_of_the_mean_size": 6.6, "mean_absolute_difference_in_changes_between_members_as_percent_of_their_mean_size": 7.9}, "RPBE against r²SCAN+rVV10": {"on_each_member's_sign": {"agree": 6, "disagree": 0}, "on_each_pair's_order": {"agree": 15, "disagree": 0}, "mean_difference": 0.0217, "mean_absolute_difference_as_percent_of_the_mean_size": 3.2, "mean_absolute_difference_in_changes_between_members_as_percent_of_their_mean_size": 6.5}}}, {"quantity": "the saddle's energy from the gas, in eV", "methods_and_checks": ["Plane-wave PAW DFT on slabs in the DFT code, with no zero-point terms. A learned potential proposed the structures, r²SCAN+rVV10 converged them, and any other method is a single point on those. This sort of step missed our check against measurements. Against 10 barriers from the gas to the dissociation of H₂, CH₄ and NH₃ on elemental metals, derived from experiments, r²SCAN+rVV10 was off by 0.34 eV on average (55% of their mean size), and too low in 9. Of 24 differences over 0.3 eV between those cases, r²SCAN+rVV10 had the right sign in 24, and was off by 0.26 eV (35%) on average. Most of the references are for a rigid face, where ours relaxes. That of H₂ on Ru is on the way in from the gas, where ours is a later saddle. No precursor was checked. RPBE has no dispersion term, so can put a state that dispersion binds, as it does a large adsorbed molecule, far too high. The methods' agreement is therefore also counted without it."], "members": [{"member": "H₂", "r²SCAN+rVV10": -0.61, "rev-vdW-DF2": -0.44, "RPBE": -0.13}, {"member": "H₂O", "r²SCAN+rVV10": -0.23, "rev-vdW-DF2": -0.12, "RPBE": 0.45}, {"member": "H₂S", "r²SCAN+rVV10": -0.97, "rev-vdW-DF2": -0.84, "RPBE": -0.14}, {"member": "MeOH", "r²SCAN+rVV10": -0.42, "rev-vdW-DF2": -0.3, "RPBE": 0.5}, {"member": "NH₃", "r²SCAN+rVV10": -0.11, "rev-vdW-DF2": 0.0, "RPBE": 0.66}, {"member": "N₂H₄", "r²SCAN+rVV10": -1.31, "rev-vdW-DF2": -1.23, "RPBE": -0.24}], "agreement": {"margin": 0.03, "all methods but RPBE": {"on_each_member's_sign": {"agree": 5, "disagree": 0, "too_close_to_tell": 1}, "on_each_pair's_order": {"agree": 15, "disagree": 0}}, "all methods": {"on_each_member's_sign": {"agree": 3, "disagree": 3}, "on_each_pair's_order": {"agree": 13, "disagree": 1, "too_close_to_tell": 1}}, "rev-vdW-DF2 against r²SCAN+rVV10": {"on_each_member's_sign": {"agree": 5, "disagree": 0, "too_close_to_tell": 1}, "on_each_pair's_order": {"agree": 15, "disagree": 0}, "mean_difference": 0.12, "mean_absolute_difference_as_percent_of_the_mean_size": 19.7, "mean_absolute_difference_in_changes_between_members_as_percent_of_their_mean_size": 6.2}, "RPBE against r²SCAN+rVV10": {"on_each_member's_sign": {"agree": 3, "disagree": 3}, "on_each_pair's_order": {"agree": 13, "disagree": 1, "too_close_to_tell": 1}, "mean_difference": 0.792, "mean_absolute_difference_as_percent_of_the_mean_size": 130.1, "mean_absolute_difference_in_changes_between_members_as_percent_of_their_mean_size": 44.4}}}, {"quantity": "the adsorption energy, in eV", "methods_and_checks": ["Plane-wave PAW DFT on slabs in the DFT code, with no zero-point terms. A learned potential proposed the structures, r²SCAN+rVV10 converged them, and any other method is a single point on those. This sort of step missed our check against measurements. Against 10 barriers from the gas to the dissociation of H₂, CH₄ and NH₃ on elemental metals, derived from experiments, r²SCAN+rVV10 was off by 0.34 eV on average (55% of their mean size), and too low in 9. Of 24 differences over 0.3 eV between those cases, r²SCAN+rVV10 had the right sign in 24, and was off by 0.26 eV (35%) on average. Most of the references are for a rigid face, where ours relaxes. That of H₂ on Ru is on the way in from the gas, where ours is a later saddle. No precursor was checked. RPBE has no dispersion term, so can put a state that dispersion binds, as it does a large adsorbed molecule, far too high. The methods' agreement is therefore also counted without it."], "members": [{"member": "H₂", "r²SCAN+rVV10": -0.7, "rev-vdW-DF2": -0.54, "RPBE": -0.25}, {"member": "H₂O", "r²SCAN+rVV10": -1.01, "rev-vdW-DF2": -0.84, "RPBE": -0.34}, {"member": "H₂S", "r²SCAN+rVV10": -1.41, "rev-vdW-DF2": -1.27, "RPBE": -0.58}, {"member": "MeOH", "r²SCAN+rVV10": -1.15, "rev-vdW-DF2": -0.97, "RPBE": -0.25}, {"member": "NH₃", "r²SCAN+rVV10": -1.64, "rev-vdW-DF2": -1.5, "RPBE": -0.88}, {"member": "N₂H₄", "r²SCAN+rVV10": -1.83, "rev-vdW-DF2": -1.66, "RPBE": -0.85}], "agreement": {"margin": 0.03, "all methods but RPBE": {"on_each_member's_sign": {"agree": 6, "disagree": 0}, "on_each_pair's_order": {"agree": 15, "disagree": 0}}, "all methods": {"on_each_member's_sign": {"agree": 6, "disagree": 0}, "on_each_pair's_order": {"agree": 12, "disagree": 1, "too_close_to_tell": 2}}, "rev-vdW-DF2 against r²SCAN+rVV10": {"on_each_member's_sign": {"agree": 6, "disagree": 0}, "on_each_pair's_order": {"agree": 15, "disagree": 0}, "mean_difference": 0.16, "mean_absolute_difference_as_percent_of_the_mean_size": 12.4, "mean_absolute_difference_in_changes_between_members_as_percent_of_their_mean_size": 3.8}, "RPBE against r²SCAN+rVV10": {"on_each_member's_sign": {"agree": 6, "disagree": 0}, "on_each_pair's_order": {"agree": 12, "disagree": 1, "too_close_to_tell": 2}, "mean_difference": 0.765, "mean_absolute_difference_as_percent_of_the_mean_size": 59.3, "mean_absolute_difference_in_changes_between_members_as_percent_of_their_mean_size": 43.7}}}, {"quantity": "the reaction energy, in eV", "methods_and_checks": ["Plane-wave PAW DFT on slabs in the DFT code, with no zero-point terms. A learned potential proposed the structures, r²SCAN+rVV10 converged them, and any other method is a single point on those. This sort of step missed our check against measurements. Against 10 barriers from the gas to the dissociation of H₂, CH₄ and NH₃ on elemental metals, derived from experiments, r²SCAN+rVV10 was off by 0.34 eV on average (55% of their mean size), and too low in 9. Of 24 differences over 0.3 eV between those cases, r²SCAN+rVV10 had the right sign in 24, and was off by 0.26 eV (35%) on average. Most of the references are for a rigid face, where ours relaxes. That of H₂ on Ru is on the way in from the gas, where ours is a later saddle. No precursor was checked. RPBE has no dispersion term, so can put a state that dispersion binds, as it does a large adsorbed molecule, far too high. The methods' agreement is therefore also counted without it."], "members": [{"member": "H₂", "r²SCAN+rVV10": -0.87, "rev-vdW-DF2": -0.69, "RPBE": -0.37}, {"member": "H₂O", "r²SCAN+rVV10": -0.74, "rev-vdW-DF2": -0.54, "RPBE": 0.16}, {"member": "H₂S", "r²SCAN+rVV10": -1.95, "rev-vdW-DF2": -1.81, "RPBE": -1.08}, {"member": "MeOH", "r²SCAN+rVV10": -1.11, "rev-vdW-DF2": -0.91, "RPBE": 0.05}, {"member": "NH₃", "r²SCAN+rVV10": -1.1, "rev-vdW-DF2": -0.95, "RPBE": -0.17}, {"member": "N₂H₄", "r²SCAN+rVV10": -2.33, "rev-vdW-DF2": -2.09, "RPBE": -0.93}], "agreement": {"margin": 0.03, "all methods but RPBE": {"on_each_member's_sign": {"agree": 6, "disagree": 0}, "on_each_pair's_order": {"agree": 14, "disagree": 0, "too_close_to_tell": 1}}, "all methods": {"on_each_member's_sign": {"agree": 4, "disagree": 2}, "on_each_pair's_order": {"agree": 11, "disagree": 3, "too_close_to_tell": 1}}, "rev-vdW-DF2 against r²SCAN+rVV10": {"on_each_member's_sign": {"agree": 6, "disagree": 0}, "on_each_pair's_order": {"agree": 14, "disagree": 0, "too_close_to_tell": 1}, "mean_difference": 0.185, "mean_absolute_difference_as_percent_of_the_mean_size": 13.7, "mean_absolute_difference_in_changes_between_members_as_percent_of_their_mean_size": 6.0}, "RPBE against r²SCAN+rVV10": {"on_each_member's_sign": {"agree": 4, "disagree": 2}, "on_each_pair's_order": {"agree": 11, "disagree": 3, "too_close_to_tell": 1}, "mean_difference": 0.96, "mean_absolute_difference_as_percent_of_the_mean_size": 71.1, "mean_absolute_difference_in_changes_between_members_as_percent_of_their_mean_size": 48.2}}}]}